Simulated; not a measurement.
{"formula": "FeS", "space_group": "Cmme", "property": "lattice thermal conductivity", "of": {"temperature_K": 600}, "method": {"name": "the phonons' Boltzmann equation with three-phonon, four-phonon and isotope scattering but none by spins, and wave-like tunnelling between branches, on forces from r²SCAN+rVV10", "program": "The DFT code, phono3py 4.13 and FourPhonon 1.3, with our own scripts for the force constants", "known_error": "In our test of r²SCAN+rVV10 near 300 K on 14 crystals of layers or chains, and none of molecules, it was typically a factor of 1.4 from the measured value, and mostly too high. None of those was a metal or a magnet, or held hydrogen."}, "notes": ["The conductivity is a mean over directions, for the perfect lattice as it is at 0 K, whether or not that survives to this temperature.", "Across weak bonds the value is the least sure: in three layered crystals, other random supercells moved it by 11 to 24%, and the ratio of the best direction to the worst by up to 37%.", "The forces are those of the antiferromagnetic state that was calculated, at 0 K. Heat that the spins carry is left out, and so is their scattering of phonons. That scattering would lower the lattice's part, above all where the spins are disordered. In our test at 300 K, MnF₂, MnO and MnTe, and NiO and Fe₂O₃ with a U, came out at 0.7 to 1.4 times their measured conductivities, but Cr₂O₃ at 3.4 times.", "The strongest bonds set the cubic forces' share, which says little of a loosely held atom.", "The carriers' medians are weighted by the heat that each mode carries, and that of the free path needn't be the product of the other two. These medians follow whichever modes still carry the heat, so more scattering can raise them.", "The carriers' speed along a direction is only its part that way, and the figures that name no direction are of the mean.", "Branches are counted from the lowest at each wavevector.", "The phonons' mesh has 3,718 wavevectors, and a listed mode's share of the heat is that of all its equivalent wavevectors together. The modes nearest Γ also stand for the longer waves that the mesh misses, so their shares, and those of the lowest frequencies, depend on the mesh. The four-phonon rates are sampled at random, so the lifetime and share of a mode that is scattered mostly that way can be far off.", "Tunnelling between branches is in the conductivity, and is left out of the shares of the heat and of the medians.", "The grains' walls are taken to scatter every phonon. The values by axis within one grain include tunnelling.", "The heat capacity and the diffusivity too are the vibrations' alone.", "Wavevectors q are in the reciprocal axes of the conventional cell.", "The remaining notes are on the crystal's structure and ground state.", "In square sheets of Fe in tetrahedra, r²SCAN gives moments that are too large, and often a gap. Real crystals with such sheets are mostly metals, with smaller moments or, as in FeSe and LiFeAs, no magnetic order.", "r²SCAN+rVV10 can choose the wrong magnetic order, or give one to a crystal that really has none."], "caution": "Some of these results are doubtful; see the notes after them.", "structure": {"cell": {"a": 5.303, "b": 5.51, "c": 5.025}, "sites": [["Fe", "4a", 0.25, 0, 0], ["S", "4g", 0, 0.25, 0.2506]], "relaxed_in": "r²SCAN+rVV10", "starting_structure": "a calculated one from the Open Quantum Materials Database"}, "values": {"conductivity_W_per_m_K": 5.9, "conductivity_by_axis_W_per_m_K": {"a": 7.8, "b": 8.8, "c": 1.2}, "isotopically_pure_conductivity_W_per_m_K": 5.9, "conductivity_in_100_nm_grains_W_per_m_K": 4.3, "conductivity_by_axis_within_one_100_nm_grain_W_per_m_K": {"a": 5.9, "b": 6.3, "c": 0.72}, "frequency_below_which_heat_is_carried_in_100_nm_grains_cm-1": {"50%": 68, "90%": 152}, "percent_of_heat_by_the_lowest_three_branches_in_100_nm_grains": 90, "lattice_thermal_diffusivity_mm2_per_s": 2.7, "isochoric_heat_capacity_MJ_per_m3_K": 2.19, "heat_carriers": {"median_free_path_nm": 27, "median_speed_km_per_s": 3.0, "median_lifetime_ps": 7.9, "percent_of_heat_capacity_that_carries_half_the_heat": 2.0}, "heat_carriers_along_the_best_direction": {"median_speed_km_per_s": 3.1, "median_lifetime_ps": 7.9, "percent_of_heat_capacity_that_carries_half_the_heat": 1.0}, "heat_carriers_along_the_worst_direction": {"median_speed_km_per_s": 1.3, "median_lifetime_ps": 23, "percent_of_heat_capacity_that_carries_half_the_heat": 0.22}, "frequency_below_which_heat_is_carried_cm-1": {"50%": 61, "90%": 134}, "percent_of_heat_by_frequency_cm-1": {"0 to 20": 6, "20 to 40": 22, "40 to 60": 19, "60 to 80": 21, "80 to 100": 12, "100 to 120": 7, "120 to 140": 4, "140 to 160": 2, "160 to 180": 1, "180 to 200": 1, "over 200": 4}, "percent_of_heat_by_branch": {"1": 18, "2": 29, "3": 46, "4": 2, "5": 1, "6": 1, "7 to 12": 4}, "modes_that_carry_the_most_heat": [{"branch": 3, "at": "q = (1/13, 1/11, 1/13)", "equivalent_wavevectors": 8, "frequency_cm-1": 36, "speed_km_per_s": 4.2, "lifetime_ps": 30, "percent_of_heat": 1.8}, {"branch": 3, "at": "q = (0, 1/11, 1/13)", "equivalent_wavevectors": 4, "frequency_cm-1": 32, "speed_km_per_s": 5.0, "lifetime_ps": 34, "percent_of_heat": 1.6}, {"branch": 3, "at": "q = (0, 1/11, 0)", "equivalent_wavevectors": 2, "frequency_cm-1": 30, "speed_km_per_s": 5.4, "lifetime_ps": 45, "percent_of_heat": 1.5}, {"branch": 3, "at": "q = (1/13, 1/11, 0)", "equivalent_wavevectors": 4, "frequency_cm-1": 34, "speed_km_per_s": 4.5, "lifetime_ps": 34, "percent_of_heat": 1.3}, {"branch": 3, "at": "q = (1/13, 0, 1/13)", "equivalent_wavevectors": 4, "frequency_cm-1": 29, "speed_km_per_s": 5.0, "lifetime_ps": 28, "percent_of_heat": 1.2}, {"branch": 3, "at": "q = (1/13, 0, 0)", "equivalent_wavevectors": 2, "frequency_cm-1": 27, "speed_km_per_s": 5.5, "lifetime_ps": 42, "percent_of_heat": 1.2}, {"branch": 2, "at": "q = (1/13, 1/11, 1/13)", "equivalent_wavevectors": 8, "frequency_cm-1": 29, "speed_km_per_s": 3.7, "lifetime_ps": 25, "percent_of_heat": 1.1}, {"branch": 3, "at": "q = (0, 0, 1/13)", "equivalent_wavevectors": 2, "frequency_cm-1": 14, "speed_km_per_s": 2.7, "lifetime_ps": 140, "percent_of_heat": 1.1}], "heat_capacity_weighted_anharmonic_linewidth_percent_of_frequency": 2.2, "that_linewidth_without_four_phonon_scattering_percent": 1.1, "cubic_forces_at_classical_thermal_displacements_percent_of_harmonic": 28, "four_phonon_percent_of_heat_carrying_phonons_scattering": 31, "tunnelling_percent_of_conductivity": 1}, "ground_state": {"method": "r²SCAN+rVV10", "program": "dft", "energy_above_hull_meV_per_atom": 0, "magnetic_order": "antiferromagnetic"}, "notes_on_the_results": {"notes": ["The force constants were fitted to the forces in 48 randomly displaced supercells, without the long-range forces of Born charges, which couldn't be calculated.", "The conductivity would be 72% higher without four-phonon scattering, and 9% lower in the relaxation-time approximation. The rise without four-phonon scattering is more than those collisions' share suggests, partly since it rests on modes with little other scattering, which are sampled coarsely.", "Our own correction for the longest sound waves, which phono3py's mesh samples poorly, gives 6% of the conductivity.", "By the fitted force constants, the lowest optical mode at Γ is 155 cm⁻¹, with 63% of its kinetic energy on Fe and 37% on S; and the lowest mode of the waves that double the cell, at q = (0, 0, 1/2), is 39 cm⁻¹, moving the atoms mostly along a, with 65% of its kinetic energy on Fe and 35% on S. Under 40 cm⁻¹ the fit can be off by tens of cm⁻¹, and can hide a weak instability. A mode can be low because its atoms are heavy, so these shares needn't show which atom is held most loosely.", "A separate calculation of its harmonic spectrum, by frozen waves, found no imaginary mode at its own wavevectors.", "The remaining notes are on the crystal's structure and ground state.", "The crystal's relaxation moved far from the starting structure.", "The crystal's relaxation began in space group Cmce with 8 atoms in the primitive cell, and ended within 0.03 Å of the higher symmetry of space group Cmme."]}, "run_times": {"this_property": ["Drawing of randomly displaced supercells: 1 s on 4 vCPUs (AMD EPYC).", "r²SCAN+rVV10 single point, 52 runs (spin-polarised): from 22 s (48 atoms, 12 k-points) to 98 s (80 atoms, 2×2×2 k-mesh) on 16 vCPUs, summing to 52 min.", "PBEsol+U single point, 3 runs (16 atoms, spin-polarised): from 7 s (18 k-points, light settings) to 9 s (36 k-points) on 4 vCPUs (Intel Xeon), summing to 23 s.", "PBEsol+U relaxation (16 atoms, 36 k-points, spin-polarised, 15 steps): 75 s on 4 vCPUs (Intel Xeon).", "PBEsol+U relaxation (16 atoms, 144 k-points, spin-polarised, 2 steps): 18 s on 16 vCPUs (Intel Xeon).", "PBEsol+U search for the lowest filling of the orbitals (16 atoms, 8 k-points, spin-polarised, light settings): 28 s on 4 vCPUs (Intel Xeon).", "PBEsol+U single point with band energies, 3 runs (16 atoms, 144 k-points, spin-polarised): from 15 s (bands at 29 k-points) to 29 s (bands at 73 k-points) on 16 vCPUs (Intel Xeon), summing to 60 s.", "PBEsol+U DFPT permittivity and Born charges with their ground state (16 atoms, 48 k-points, further k-points of its own for the field's response, spin-polarised): 2.0 min on 16 vCPUs (Intel Xeon).", "phono3py and FourPhonon, phonon Boltzmann transport with three-phonon scattering and randomly sampled four-phonon processes, after a fit of force constants to given forces (4 atoms, 3,718 three-phonon q-points): 4.7 min on 16 vCPUs (AMD EPYC).", "Together these used 16 vCPU-hours."]}}